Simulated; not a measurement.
{"formula": "Na7Fe3O8", "space_group": "P-1", "property": "magnetic ground state among collinear orders", "method": {"name": "r²SCAN+U (U = 2.5 eV on Fe)", "program": "dft", "known_error": "On oxides and halides with a U in our tests, it told rightly whether a magnet has a net moment or is an antiferromagnet in 158 of 184, missed measured ordered moments by 0.3 μB on average, and gave an order to 10 of 11 that really have none. Its competing phases and elements may have used any of our builds. Put on one zero, their energies agreed within 0.13 meV per atom in nine of ten, but about one magnetic run in fifty ended in another state."}, "notes": ["The moments are spins alone, and a site's is that within a sphere whose radius is about 0.4 of its atom's shortest bond.", "A label such as Fe1 counts that element's sites, in the structure's order.", "In our tests on oxides, the gap in r²SCAN with a U missed measured ones by 0.5 eV on average, and was about as often too wide as too narrow."], "caution": "Some of these results are doubtful; see the notes after them.", "values": {"magnetic_order": "antiferromagnetic", "kind_of_order_is_decided_in_this_method": true, "net_moment_μB_per_formula_unit": 0.0, "site_moments_μB": {"Fe1": [3.66, -3.66], "Fe2": [3.65, -3.65], "Fe3": [3.67, -3.67], "O1": [0.21, -0.21], "O2": [0.22, -0.22], "O3": [0.21, -0.21], "O4": [0.22, -0.22], "O8": [0.04, -0.04]}, "list_of_orders": [{"order": "the ground state's order (spins opposed in all of the Fe2–Fe3 pairs at 3.31 Å, all of the Fe1–Fe2 pairs at 3.34 Å, all at 3.81 Å, all of the Fe3–Fe3 pairs at 5.04 Å and none of the Fe1–Fe2 pairs at 5.15 Å)", "energy_meV_per_magnetic_atom": -154}, {"order": "spins opposed in all of the Fe2–Fe3 pairs at 3.31 Å, all of the Fe1–Fe2 pairs at 3.34 Å, all at 3.81 Å, none of the Fe3–Fe3 pairs at 5.04 Å and none of the Fe1–Fe2 pairs at 5.15 Å", "energy_meV_per_magnetic_atom": -154}, {"order": "spins opposed in all of the Fe2–Fe3 pairs at 3.31 Å, all of the Fe1–Fe2 pairs at 3.34 Å, all at 3.81 Å, none of the Fe3–Fe3 pairs at 5.04 Å and all of the Fe1–Fe2 pairs at 5.15 Å", "energy_meV_per_magnetic_atom": -153}, {"order": "parallel spins", "energy_meV_per_magnetic_atom": 0}]}, "structure": {"cell": {"a": 5.92, "b": 8.257, "c": 11.312, "alpha": 68.72, "beta": 78.6, "gamma": 70.65}, "sites": [["Na", "2i", 0.0037, 0.4377, 0.2811], ["Na", "2i", 0.0431, 0.9361, 0.7776], ["Na", "2i", 0.122, 0.6414, 0.4343], ["Na", "2i", 0.1923, 0.1367, 0.9541], ["Na", "2i", 0.2226, 0.0681, 0.4719], ["Na", "2i", 0.2304, 0.5458, 0.9508], ["Na", "2i", 0.3724, 0.2208, 0.6652], ["Fe", "2i", 0.3148, 0.7393, 0.1481], ["Fe", "2i", 0.4416, 0.154, 0.153], ["Fe", "2i", 0.4553, 0.6887, 0.6384], ["O", "2i", 0.009, 0.7517, 0.2279], ["O", "2i", 0.1427, 0.3105, 0.1153], ["O", "2i", 0.1745, 0.782, 0.5592], ["O", "2i", 0.2614, 0.3442, 0.4645], ["O", "2i", 0.2974, 0.7952, 0.9702], ["O", "2i", 0.4049, 0.9333, 0.1572], ["O", "2i", 0.4424, 0.4699, 0.7759], ["O", "2i", 0.4513, 0.8917, 0.6892]], "relaxed_in": "r²SCAN+U (U = 2.5 eV on Fe)", "starting_structure": "a measured one from the Crystallography Open Database"}, "ground_state": {"method": "r²SCAN+U", "program": "dft", "energy_above_hull_meV_per_atom": 1}, "notes_on_the_results": {"notes": ["By their coarse meshes of k-points, the list's energies can be several meV off.", "Spins are opposed in all of the Fe2–Fe3 pairs at 3.31 Å and in all of the Fe1–Fe2 pairs at 3.34 Å. The pairs that O bridges at over 140° are Fe–O–Fe at 3.76 Å (169°), all opposed.", "This is the lowest state found from 47 collinear starts. The list's distances and energies, per Fe, are from rougher runs with fewer k-points, on the structure relaxed from parallel spins. With the two compared states relaxed and with the full k-points, this state lies 164 meV per Fe below parallel spins. The list leaves out further states, from −153 up."]}}